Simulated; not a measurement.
{"title": "Nb dissolved in WSi₂", "series": ["Guests in WSi₂, between the sites", "Guests in WSi₂, on the Si site", "Guests in WSi₂, on the W site", "Nb in silicides, between the sites", "Nb in silicides, on a metal's site", "Nb in silicides, on a non-metal's site"], "method": "Plane-wave PAW DFT in our DFT code, in a neutral periodic cell of the ideal crystal, of fixed size, at 0 K, with no zero-point energy or spin–orbit coupling. The learned potential PET-OMat-S 1.0 proposed starting structures, and gives none of the values. r²SCAN relaxed them with quicker settings: a 2×2×2 k-mesh, a smearing of 0.2 eV, coarser grids, larger cores for a host's late metals, and plane waves that fade out around 390 eV. r²SCAN's energies are single points at those structures, on a 5×5×5 mesh (interpolated from a coarser one) with that cutoff at 390 eV and a search for lower electronic and magnetic states, and are extrapolated from a smearing of 0.1 eV to none. PBEsol, RPBE and optB86b-vdW gave single points on the coarse mesh, with spin only where r²SCAN has moments and with those structures stretched to each one's own lattice, and take r²SCAN's correction for the mesh.", "definitions": "A solution energy is that of putting one guest atom in the crystal, and is positive where that costs energy. The guest comes from body-centred cubic Nb. A removed host atom goes to a reservoir at either of two limits. Each is where the host meets that pure element (body-centred cubic W; diamond-cubic Si) or, if that comes first, where the other element's vacancies cost nothing. Each method has its own limits, which are named as in r²SCAN. These are outer bounds, which ignore antisites, the host's other compounds and any that the guest would form. A relaxation volume is by how much the defect would swell the crystal at a fixed shape (which the bulk modulus also assumes), from the cell's pressure. The strain energy is roughly what that swelling would take off the solution energy, and hasn't been taken off. A route's highest saddle includes the making of any vacancy, and so is its activation energy in equilibrium, along its easiest direction. Routes and sites that aren't listed aren't compared, and may be lower.", "known_errors": "These solution energies haven't been checked against measurements. Interstitials' barriers in compounds haven't been checked against measurements. In compounds, activation energies were on average 51% off the measured ones, and 9 of 10 were too high. That misses our mark for the values. In tests, a final mesh 1.6 times as dense moved 9 solution energies by 0.03 eV on average (0.9% of their size, and 0.06 eV at most). Cells of twice the size moved 15 solution energies by 0.05 eV on average (1.4% of their size, and 0.19 eV at most). VASP in our DFT code's place moved 9 solution energies by 0.01 eV on average (0.3% of their size, and 0.03 eV at most).", "doubts": ["Some of these results are doubtful; see the notes after them."], "host": {"name": "WSi₂", "structure": "tetragonal MoSi₂ type", "space_group": "I4/mmm (139)", "r²SCAN lattice constants, Å": [3.212, 3.212, 7.804], "r²SCAN bulk modulus, GPa": 234, "supercell": "192 sites, at least 15.03 Å from their images", "formation energy, eV per atom": {"r²SCAN": -0.31, "PBEsol": -0.45, "RPBE": -0.3, "optB86b-vdW": -0.31}, "r²SCAN mean Bader charges, e": {"W": 0.09, "Si": -0.04}, "r²SCAN chemical potentials, in eV from the pure elements'": {"W-rich": {"W": 0.0, "Si": -0.47}, "Si-rich": {"W": -0.94, "Si": 0.0}}}, "sites": {"on the W site": {"solution energy, eV": {"against pure W": {"r²SCAN": -0.48, "PBEsol": -0.5, "RPBE": -0.53, "optB86b-vdW": -0.52}, "W-rich": {"r²SCAN": -0.48, "PBEsol": -0.5, "RPBE": -0.53, "optB86b-vdW": -0.52}, "Si-rich": {"r²SCAN": -1.42, "PBEsol": -1.84, "RPBE": -1.44, "optB86b-vdW": -1.45}}, "agreement": "r²SCAN, PBEsol, RPBE and optB86b-vdW put its value against pure W from -0.53 to -0.48 eV, a spread of 10% of r²SCAN's value.", "in r²SCAN": {"guest's nearest atoms' distances, Å": {"Si": [2.62, 2.62, 2.62, 2.62, 2.62, 2.62, 2.62, 2.62, 2.62, 2.62], "W": [3.23, 3.23, 3.23, 3.23]}, "guest's Bader charge, e": 0.76, "guest's Bader volume, Å³": 12.9, "guest's moment, μB": 0.0, "relaxation volume, Å³": 3.0, "those distances in the perfect crystal, Å": {"Si": [2.61, 2.61, 2.61, 2.61, 2.61, 2.61, 2.61, 2.61, 2.61, 2.61], "W": [3.21, 3.21, 3.21, 3.21]}, "guest's distance from the site, Å": 0.0, "largest move of a host atom, Å": 0.02, "strain energy of the fixed cell, eV": 0.0, "atoms around the guest (x y z from it, Å)": "Si 0.00 0.00 -2.62; Si 0.00 0.00 2.62; Si 1.61 1.61 -1.29; Si 1.61 -1.61 -1.29; Si -1.61 -1.61 1.29; Si -1.61 1.61 -1.29; Si -1.61 -1.61 -1.29; Si 1.61 -1.61 1.29; Si -1.61 1.61 1.29; Si 1.61 1.61 1.29; W -3.23 0.00 0.00; W 3.23 0.00 0.00; W 0.00 -3.23 0.00; W 0.00 3.23 0.00"}}, "on the Si site": {"solution energy, eV": {"against pure Si": {"r²SCAN": 2.75, "PBEsol": 2.93, "RPBE": 2.59, "optB86b-vdW": 2.6}, "W-rich": {"r²SCAN": 2.28, "PBEsol": 2.26, "RPBE": 2.14, "optB86b-vdW": 2.14}, "Si-rich": {"r²SCAN": 2.75, "PBEsol": 2.93, "RPBE": 2.59, "optB86b-vdW": 2.6}}, "agreement": "r²SCAN, PBEsol, RPBE and optB86b-vdW put its value against pure Si from 2.59 to 2.93 eV, a spread of 12% of r²SCAN's value.", "in r²SCAN": {"guest's nearest atoms' distances, Å": {"Si": [2.63, 2.69, 2.69, 2.7, 2.7, 3.18, 3.19, 3.19, 3.2], "W": [2.65, 2.67, 2.67, 2.67, 2.67]}, "guest's Bader charge, e": 1.02, "guest's Bader volume, Å³": 12.4, "guest's moment, μB": 0.0, "relaxation volume, Å³": 9.3, "those distances in the perfect crystal, Å": {"Si": [2.58, 2.63, 2.63, 2.63, 2.63, 3.21, 3.21, 3.21, 3.21], "W": [2.61, 2.61, 2.61, 2.61, 2.61]}, "guest's distance from the site, Å": 0.01, "largest move of a host atom, Å": 0.07, "strain energy of the fixed cell, eV": 0.02, "atoms around the guest (x y z from it, Å)": "Si 0.00 0.01 2.63; W 0.00 0.01 -2.65; W -1.63 -1.63 1.34; W 1.64 -1.63 1.34; W -1.63 1.64 1.34; W 1.63 1.64 1.34; Si -1.65 -1.64 -1.36; Si 1.65 -1.64 -1.36; Si -1.64 1.65 -1.36; Si 1.64 1.65 -1.36; Si 0.00 -3.18 0.00; Si -3.19 0.01 0.00; Si 3.19 0.01 0.00; Si 0.00 3.20 0.00"}}, "added, as an interstitial": {"solution energy, eV": {"r²SCAN": 7.81, "PBEsol": 7.72, "RPBE": 7.24, "optB86b-vdW": 7.27}, "agreement": "r²SCAN, PBEsol, RPBE and optB86b-vdW put it from 7.24 to 7.81 eV, a spread of 7% of r²SCAN's value.", "in r²SCAN": {"form": "The guest is on a site of W, 0.06 Å from its centre. Empty or shared site: Si (2.6 Å from the guest). An atom of Si (2.5 Å from the guest) lies off the sites, 2.18 Å from an atom of Si. An atom of W (3.3 Å from the guest) lies off the sites, 2.37 Å from an atom of Si.", "guest's nearest atoms' distances, Å": {"Si": [2.49, 2.63, 2.64, 2.65, 2.65, 2.66, 2.66, 2.66, 2.67, 2.79], "W": [3.22]}, "guest's moment, μB": 0.0, "relaxation volume, Å³": 31.2, "atoms around the guest (x y z from it, Å)": "Si 0.21 1.63 -1.87; Si 1.62 -1.68 -1.21; Si -1.68 -1.64 -1.22; Si -1.63 -1.60 1.34; Si 1.65 1.63 1.29; Si 0.00 0.01 2.66; Si 1.59 -1.63 1.37; Si -1.62 1.62 1.35; Si -0.02 -0.42 -2.64; Si -1.93 1.61 -1.20; W -0.03 -3.22 0.05; W -3.26 -0.01 0.07; W 2.51 1.61 -1.32; W -0.01 3.27 0.01; W 3.30 -0.22 0.17", "strain energy of the fixed cell, eV": 0.28}}}, "compared": {"W-rich": {"lowest of these sites": {"r²SCAN": "W site", "PBEsol": "W site", "RPBE": "W site", "optB86b-vdW": "W site"}, "each route's highest saddle over the guest on its lowest site, eV": {"as an interstitial": {"r²SCAN": 10.25, "PBEsol": 10.04, "RPBE": 9.67, "optB86b-vdW": 9.67}, "by W vacancies": {"r²SCAN": 10.32, "PBEsol": 10.03, "RPBE": 9.33, "optB86b-vdW": 9.49}}, "lowest of these routes": {"r²SCAN": "as an interstitial", "PBEsol": "by W vacancies", "RPBE": "by W vacancies", "optB86b-vdW": "by W vacancies"}}, "Si-rich": {"lowest of these sites": {"r²SCAN": "W site", "PBEsol": "W site", "RPBE": "W site", "optB86b-vdW": "W site"}, "each route's highest saddle over the guest on its lowest site, eV": {"as an interstitial": {"r²SCAN": 11.18, "PBEsol": 11.38, "RPBE": 10.57, "optB86b-vdW": 10.59}, "by W vacancies": {"r²SCAN": 9.39, "PBEsol": 8.69, "RPBE": 8.42, "optB86b-vdW": 8.56}}, "lowest of these routes": {"r²SCAN": "by W vacancies", "PBEsol": "by W vacancies", "RPBE": "by W vacancies", "optB86b-vdW": "by W vacancies"}}}, "notes_on_the_results": {"doubts": ["The route as an interstitial has doubts, which its own record lists.", "The route by W vacancies has doubts, which its own record lists."]}, "run_times": ["r²SCAN relaxation of the perfect supercell, in our DFT code (192 atoms): 130 s on 16 vCPUs (AMD EPYC).", "r²SCAN single points at the full cutoff, on the fine mesh with a search for lower electronic states, and on the coarse mesh, in our DFT code, 3 runs (192 atoms): 865 to 956 s each on 32 vCPUs (AMD EPYC).", "single points in PBEsol, RPBE, optB86b-vdW, in our DFT code, 3 runs (192 atoms): 189 to 1,554 s each on 8 vCPUs (AMD EPYC, Intel Xeon).", "relaxations of a reference crystal or molecule in each functional, in our DFT code, 8 runs (1 to 8 atoms): 4 to 53 s each on 8 vCPUs (AMD EPYC).", "a search for single sites' forms with the learned potential PET-OMat-S 1.0, which only proposes structures, 2 runs (192 atoms): 47 to 62 s each on 4 vCPUs (Intel Xeon).", "r²SCAN relaxations of one site, in our DFT code, 2 runs (192 atoms): 351 to 561 s each on 8 vCPUs (AMD EPYC).", "a search for forms and paths with the learned potential PET-OMat-S 1.0, which only proposes structures, 2 runs (193 atoms): 1,267 to 1,717 s each on 8 vCPUs (AMD EPYC).", "a stretch of the search for the lowest path, which is many r²SCAN relaxations and elastic bands, in our DFT code, 8 runs (193 atoms): 2,757 to 4,076 s each on 16 vCPUs (Intel Xeon).", "a stretch of the search for the lowest path, which is many r²SCAN relaxations and elastic bands, in our DFT code (193 atoms): 275 s on one H100.", "r²SCAN single points at the full cutoff, on the fine mesh with a search for lower electronic states, and on the coarse mesh, in our DFT code, 5 runs (193 atoms): 48 to 57 s each on one H100.", "single points in PBEsol, RPBE, optB86b-vdW, in our DFT code (193 atoms): 44 s on one H100."]}